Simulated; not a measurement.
{"formula": "CoAs3", "space_group": "Im-3", "property": "relaxed structure and ground state", "method": {"name": "rev-vdW-DF2", "program": "VASP 6.6.1", "in_general": "The crystal is relaxed with density functional theory in VASP, a plane-wave PAW code, using rev-vdW-DF2, a nonlocal van der Waals functional, with spin. DFT starts from a learned potential's guess (PET-MAD or PET-OMat) where that lies near the starting structure, and from the starting structure too where the guess goes far. A few collinear magnetic orders are tried wherever a moment survives, and the relaxation keeps the starting symmetry unless such an order lowers it. All this is at 0 K, for perfectly ordered crystals, without zero-point energy, spin–orbit coupling or a Hubbard U. VASP gives the energies, forces and stresses, and our own optimiser moves the atoms and the cell, with the stress corrected for the finite cutoff."}, "values": {"volume_Å3_per_atom": 17.44, "density_g_per_cm3": 6.75, "formation_energy_eV_per_atom": -0.301, "band_gap_eV": 0.0, "magnetic_order": "none"}, "structure": {"cell": {"a": 8.232}, "sites": [["Co", "8c", 0.25, 0.25, 0.25], ["As", "24g", 0, 0.1516, 0.3408]], "relaxed_in": "rev-vdW-DF2", "starting_structure": "a measured one from the Crystallography Open Database", "before_relaxation": {"space_group": "Im-3", "cell": {"a": 8.195}, "sites": [["Co", "8c", 0.25, 0.25, 0.25], ["As", "24g", 0, 0.1503, 0.3431]]}}, "measured": ["Measured at an unlisted temperature: a = 8.195 Å (Mandel and Donohue, Acta Crystallographica B 27, 2288, 1971; COD 2106188). The relaxed volume is 1.4% larger. In the measured cell, the relaxed fractional coordinates put every atom within 0.03 Å of its measured place."], "notes_on_the_results": {"notes": ["Relaxed CoAs₃: space group Im-3, 16 atoms in the primitive cell, 17.44 Å³ per atom, 6.75 g/cm³", "Neighbours: Co has 6 As at 2.33 Å [CoAs₆ octahedron, angles 85 to 95°]. As has 2 Co at 2.33 Å and 2 As at 2.50 and 2.62 Å.", "Formation energy: −0.301 eV per atom, from ferromagnetic hcp Co (space group P6_3/mmc) and grey As (space group R-3m).", "Magnetism: no moments. No lower state came from starting with parallel spins.", "Band gap (rev-vdW-DF2): none, or under 0.05 eV, as the valence and conduction bands touch or nearly do. The density of states at the Fermi level, averaged over about 0.1 eV, is under 0.02 per eV per atom."]}, "run_times": {"this_calculation": ["VASP, rev-vdW-DF2 single point, 5 runs (16 atoms): from 57 s (3×3×3 k-mesh, spin-polarised, light settings) to 2.1 min (6×6×6 k-mesh) on 32 vCPUs, summing to 7.4 min.", "The learned potential PET-OMat, finite-difference Hessian to precondition DFT's relaxation (16 atoms): 10 s on 4 vCPUs (AMD EPYC).", "VASP, rev-vdW-DF2 relaxation (16 atoms, 5×5×5 k-mesh, 3 steps): 4.0 min on 32 vCPUs (AMD EPYC).", "VASP, rev-vdW-DF2 single point with band energies (16 atoms, 6×6×6 k-mesh, bands at 122 k-points): 7.6 min on 32 vCPUs (AMD EPYC).", "Together these used 10 vCPU-hours."]}}